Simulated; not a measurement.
{"formula": "W2NiB2", "space_group": "Immm", "property": "Seebeck coefficient against doping and temperature", "of": {"carriers": "holes"}, "method": {"name": "Boltzmann equation at a constant relaxation time, on HSE06's bands with spin–orbit coupling, as our own script fitted them to its levels and r²SCAN's", "program": "The DFT code and BoltzTraP2 26.3.1", "known_error": "In our tests on five undoped semimetals at 300 K, it had the wrong sign in two, and missed the measured coefficients by 8 to 79 μV/K, while it gave another, Fe₂VAl, a false gap of about 1 eV. In later tests with the DFT code on ScAs and WSi₂, whose bands overlap by over 1 eV, it had the right signs, and missed their small coefficients by up to 7 μV/K. Our only test on a doped crystal whose bands overlap by over 0.1 eV in r²SCAN was Cu₃SbSe₄, which is really a semiconductor, and there it missed measured coefficients by up to 370 μV/K."}, "notes": ["BoltzTraP2 interpolated the bands from 663 k-points that symmetry leaves distinct, and misses further points near the edges by about 4 meV.", "Each mass is that of one parabolic band with as many holes and the same conductivity or Seebeck coefficient. Those are of the holes alone, and count the undoped crystal's own among them.", "The values without an axis are for grains of all orientations side by side.", "While one sign of carrier conducts, the coefficient depends on how the relaxation time changes with energy, and not on its length. The second set of values has scattering in proportion to the density of states, which in doped crystals missed measurements by more, nearly always falling short, and sometimes had the wrong sign. Among undoped semimetals it had the measured sign in CoSi, NbP, NbAs, TaAs and ScAs, but on r²SCAN's bands not in Fe₂VAl.", "Doping only moves the Fermi level in the static crystal's bands, which is crude at 10²¹ per cm³. Phonon drag and polarons are left out, and whether the crystal can be so doped or so heated isn't calculated."], "caution": "Some of these results are doubtful; see the notes after them.", "structure": {"cell": {"a": 3.19, "b": 4.543, "c": 7.061}, "sites": [["W", "4i", 0, 0, 0.2993], ["Ni", "2b", 0, 0.5, 0.5], ["B", "4g", 0, 0.296, 0]], "relaxed_in": "r²SCAN", "starting_structure": "a calculated one from the Materials Project"}, "values": {"net_doping_per_cm3": [1e+18, 1e+19, 1e+20, 1e+21], "seebeck_coefficient_microvolt_per_K": {"300 K": [-6, -4, 8, 51], "600 K": [1, 2, 12, 74], "900 K": [10, 10, 18, 73]}, "seebeck_coefficient_with_scattering_by_density_of_states_microvolt_per_K": {"300 K": [3, 4, 8, 19], "600 K": [4, 4, 8, 25], "900 K": [5, 5, 7, 23]}, "seebeck_coefficient_by_axis_microvolt_per_K": {"a": {"300 K": [21, 22, 31, 49], "600 K": [38, 39, 47, 72], "900 K": [41, 41, 47, 73]}, "b": {"300 K": [-15, -14, -1, 55], "600 K": [-6, -5, 7, 84], "900 K": [18, 19, 27, 89]}, "c": {"300 K": [-35, -34, -21, 46], "600 K": [-46, -45, -34, 63], "900 K": [-44, -43, -35, 47]}}, "conductivity_over_relaxation_time_1e18_per_ohm_m_s": {"300 K": [40, 39, 40, 73], "600 K": [54, 54, 54, 77], "900 K": [72, 72, 72, 88]}, "conductivity_over_relaxation_time_by_axis_1e18_per_ohm_m_s": {"a": {"300 K": [48, 48, 50, 110], "600 K": [63, 63, 65, 100], "900 K": [80, 80, 82, 110]}, "b": {"300 K": [41, 41, 40, 71], "600 K": [57, 57, 57, 80], "900 K": [77, 77, 77, 96]}, "c": {"300 K": [30, 30, 28, 42], "600 K": [42, 42, 41, 48], "900 K": [58, 58, 57, 60]}}, "undoped_seebeck_coefficient_microvolt_per_K": {"300 K": -6, "600 K": 1, "900 K": 9}, "undoped_seebeck_coefficient_with_scattering_by_density_of_states_microvolt_per_K": {"300 K": 3, "600 K": 4, "900 K": 5}, "undoped_seebeck_coefficient_by_axis_microvolt_per_K": {"a": {"300 K": 21, "600 K": 38, "900 K": 41}, "b": {"300 K": -16, "600 K": -6, "900 K": 18}, "c": {"300 K": -35, "600 K": -47, "900 K": -44}}, "undoped_conductivity_over_relaxation_time_1e18_per_ohm_m_s": {"300 K": 40, "600 K": 54, "900 K": 72}, "undoped_conductivity_over_relaxation_time_by_axis_1e18_per_ohm_m_s": {"a": {"300 K": 48, "600 K": 63, "900 K": 80}, "b": {"300 K": 41, "600 K": 57, "900 K": 77}, "c": {"300 K": 30, "600 K": 42, "900 K": 58}}, "undoped_carriers_of_each_sign_per_cm3": {"300 K": 1.9e+20, "600 K": 3.3e+20, "900 K": 5.4e+20}, "fermi_level_below_the_valence_band_top_eV": {"300 K": [0.09, 0.09, 0.1, 0.21], "600 K": [0.09, 0.09, 0.1, 0.2], "900 K": [0.09, 0.09, 0.1, 0.19]}, "conductivity_mass_in_electron_masses": {"300 K": [0.26, 0.26, 0.28, 0.39], "600 K": [0.34, 0.34, 0.34, 0.42], "900 K": [0.41, 0.41, 0.41, 0.46]}, "seebeck_mass_in_electron_masses": {"300 K": [1.3, 1.3, 1.3, 1.8], "600 K": [1.6, 1.6, 1.6, 1.9], "900 K": [1.8, 1.8, 1.9, 2.0]}, "highest_power_factor_over_relaxation_time_1e10_W_per_m_K2_s": {"300 K": 19, "600 K": 43, "900 K": 47}, "doping_at_that_power_factor_per_cm3": {"300 K": 1e+21, "600 K": 1e+21, "900 K": 1e+21}, "seebeck_coefficient_at_that_power_factor_microvolt_per_K": {"300 K": 51, "600 K": 74, "900 K": 73}, "overlap_of_these_bands_eV": 0.19}, "ground_state": {"method": "r²SCAN", "program": "dft", "energy_above_hull_meV_per_atom": 0, "magnetic_order": "none"}, "notes_on_the_results": {"notes": ["The bands are r²SCAN's, corrected by a fit to HSE06's own levels at 98 k-points. Near the edges the fit misses a point that is left out of it by about 12 meV, on average.", "The bands have an overlap of 0.19 eV, against an overlap of 0.37 eV in r²SCAN with spin–orbit coupling. A narrow gap or an overlap can change much with the method, and these results with it.", "Within 0.3 eV of their top, the valence bands have maxima at a point near k = (0.22, 0.47, 0.01) (4 valleys) and at the zone-boundary point k = (0.5, 0.5, 0.5) (2 valleys, 0.16 eV lower). Here k is in the reciprocal axes of the conventional cell. Valleys with a barrier of under 15 meV between them count as one.", "If the real crystal has a gap, even HSE06 may leave it too narrow or closed, since the structure was relaxed without one, which can move the bonds that set it.", "The undoped crystal's own electrons and holes change the coefficient by 10 μV/K or more up to 10²⁰ per cm³ at 300 K, up to 10²¹ at 600 K and up to 10²¹ at 900 K, and the second set's often at heavier doping and lower temperature too. Those values, of which some even have their sign reversed, hang on the overlap, and on giving electrons and holes the same relaxation time.", "The undoped values hang on the overlap, and the coefficient above all on the assumption that electrons and holes have the same relaxation time. At 300 K the two sets disagree even in its sign, so the bands alone don't settle it.", "The highest power factor is sought among the dopings of 10¹⁷ to 10²¹ per cm³ that give the coefficient the carriers' own sign, and leave the Fermi level within 0.5 eV of the overlap. At 300, 600 and 900 K it is still rising at one of those limits. At 300, 600 and 900 K its coefficient is under 100 μV/K in size, so the carriers' own conduction of heat would leave a poor thermoelectric.", "The remaining notes are on the crystal's structure and ground state.", "Spin–orbit coupling takes the ground state's density of states at the Fermi level from 0.29 to 0.21 per eV per atom."]}, "run_times": {"this_property": ["r²SCAN+SOC single point with band energies, 8 runs (5 atoms, 1,080 k-points): from 11 s (bands at 30 k-points) to 14 s (bands at 151 k-points) on 16 vCPUs (AMD EPYC), summing to 1.7 min.", "Gaussian-process model of a hybrid's correction to the bands, 4 runs: 2 s each on 4 vCPUs (AMD EPYC), summing to 8 s.", "HSE06+SOC single point with band energies, 3 runs (5 atoms, 135 k-points, light settings): from 44 s (bands at 20 k-points) to 46 s (bands at 28 k-points) on 16 vCPUs (AMD EPYC), summing to 2.2 min.", "BoltzTraP2, band interpolation and Boltzmann transport (5 atoms, 5 bands, 663 irreducible k-points): 15 s on 4 vCPUs (AMD EPYC).", "BoltzTraP2, band interpolation and search for valleys (5 atoms, 5 bands, 663 irreducible k-points): 11 s on 4 vCPUs (AMD EPYC).", "Together these used 65 vCPU-minutes."]}}